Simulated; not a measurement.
{"formula": "Ta4NiAl", "space_group": "P4/mcc", "property": "plasma frequency and Fermi velocity", "method": {"name": "r²SCAN", "program": "The DFT code and BoltzTraP2 26.3.1", "known_error": "In our tests on 28 metals, its plasma frequencies missed the measured ones by 13% in the median and were mostly too high, most of all in the magnets Fe and FeSn, at 1.7 and 2.6 times the measured."}, "notes": ["BoltzTraP2 interpolated the bands from 684 irreducible k-points. The sums over the Fermi surface are at 300 K, without spin–orbit coupling. The plasma frequency is Drude's, unscreened. All electrons are taken to have one mean free path λ, which isn't calculated. Correlations that make electrons heavier are left out."], "values": {"plasma_frequency_eV": 2.25, "rms_fermi_velocity_1e5_m_per_s": 2.03, "resistivity_times_mean_free_path_1e-16_ohm_m2": 25.0, "lowest_plasma_frequency_eV": 1.91, "highest_plasma_frequency_eV": 2.8, "resistivity_times_mean_free_path_along_best_axis_1e-16_ohm_m2": 20.3, "resistivity_times_mean_free_path_along_worst_axis_1e-16_ohm_m2": 28.3}, "structure": {"cell": {"a": 6.292, "c": 4.954}, "sites": [["Ta", "8m", 0.1445, 0.332, 0], ["Ni", "2a", 0, 0, 0.25], ["Al", "2c", 0.5, 0.5, 0.25]], "relaxed_in": "r²SCAN", "starting_structure": "a calculated one from the Alexandria database"}, "ground_state": {"method": "r²SCAN", "program": "dft", "energy_above_hull_meV_per_atom": 46, "magnetic_order": "none"}, "notes_on_the_results": {"notes": ["The plasma frequency is 1.91 eV in the ab plane and 2.80 along c, with a root mean square of 2.25. On their own k-mesh, these sums have 0.76 states per eV and atom at the Fermi level.", "The resistivity times λ is 28.3 × 10⁻¹⁶ Ω m² in the ab plane and 20.3 along c, with a harmonic mean of 25.0."]}, "run_times": {"this_property": ["r²SCAN single point with band energies (12 atoms, 250 k-points, bands at 48 k-points): 21 s on 4 vCPUs (AMD EPYC).", "r²SCAN single point with band energies, 6 runs (12 atoms, 250 k-points): from 10 s (bands at 273 k-points) to 21 s (bands at 684 k-points) on 16 vCPUs (AMD EPYC), summing to 93 s.", "BoltzTraP2, band interpolation and Boltzmann transport, 4 runs (12 atoms, 12 bands): from 3 s (48 irreducible k-points) to 6 s (684 irreducible k-points) on 4 vCPUs (Intel Xeon), summing to 17 s.", "Together these used 27 vCPU-minutes."]}}